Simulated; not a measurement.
{"material": "amorphous SiO₂/largely crystalline HfO₂ with an oxide layer of 50% Dy and 50% Lu", "family": "dipole layers between amorphous silica and largely crystalline hafnia", "design": {"dopant": "Lu", "codopant": "Dy", "share": 50}, "added_cations_1e14_per_cm2": {"Dy": 3.63, "Lu": 3.63}, "method": "Learned potentials made this structure. NEP89 quenched the two films, and PET-MAD relaxed them, and then, with every mass set to 25 u, melted the middle of the stack at 5000 K, held it at 3200 K for 4.5 ps, cooled it to 1400 K in 9 ps and then to 100 K, and relaxed it. r²SCAN in our DFT code at 500 eV (PAW, Γ point, dipole correction) then relaxed it for up to 12 steps, towards 0.12 eV/Å. Atoms tagged 0 stayed where the potentials put them, and those tagged 2 moved as one body. The undoped stacks' and crystalline oxides' values were calculated beforehand in our DFT code, with the same PAW files. A threshold shift is the vacuum step of a blank, which is the same stack with a layer of HfO₂, less this stack's. The learned potential is poor for open 4f shells, so it melted Y in place of Dy, and only the DFT relaxation tells the two apart. There Dy is trivalent, with its 4f electrons held in the core, so their levels are left out of the gap.", "check_against_measurements": "This method missed its check: for six elements, differences between mean shifts were 0.32 V off, where 0.25 was allowed and predicting no change gives 0.44. That supports a large change's direction, and not its size. The other quantities are unchecked. Measured with Dy alone, in other stacks: about −0.25 V from a 1 nm cap, of which an unknown share reached the interface (Van Elshocht et al., Journal of Vacuum Science and Technology B 27, 209, 2009). No measured shift was compared for Lu.", "limits": "There is no silicon channel, gate metal or fixed charge, and the layer was put at the interface by hand. The potentials have no explicit long-range electrostatics. PET-MAD's energies favour large dipoles more than r²SCAN's do, so it probably exaggerates differences between layers. The slab's free faces can set its gap. The melt's height is fixed by an assumed volume for each oxide, which the added thickness mostly repeats.", "note": "This is one small glass. Its step scatters from glass to glass by 0.6 to 1.2 V, depending on the layer, so only the mean of many is a prediction. A state's shares are as our DFT code divides it among the atoms, and another division would give other shares.", "caution": "Some of these results are doubtful; see the notes after them.", "zero_of_the_shifts": "The blank only adds HfO₂ to HfO₂, which should shift nothing, yet its vacuum step lies 0.26 ± 0.05 V from that of the stack with no layer, for an unknown cause. So the zero of these shifts is unsure by about that much, and those from the blank were mostly more negative than the measured ones.", "threshold_shift_of_all_cells_V": {"mean": -0.386, "standard_error": 0.072, "cells": 128, "mean_from_the_stack_with_no_layer": -0.121}, "r2SCAN": {"vacuum_step_hafnia_less_silica_eV": -0.602, "slab_gap_eV": 4.005, "highest_filled_state_shares": {"O": 0.92, "Si": 0.0, "Hf": 0.03, "Lu": 0.04, "Dy": 0.01}, "lowest_empty_state_shares": {"O": 0.61, "Si": 0.1, "Hf": 0.07, "Lu": 0.17, "Dy": 0.04}, "threshold_shift_V": -0.891, "largest_force_left_eV_per_angstrom": 0.637, "dopants": {"Dy": {"effective_coordination_number": 5.12, "oxygen_bond_angstrom": 2.309, "share_of_its_oxygens_on_Si": 0.32, "share_of_its_oxygens_on_Hf": 0.58}, "Lu": {"effective_coordination_number": 5.14, "oxygen_bond_angstrom": 2.2, "share_of_its_oxygens_on_Si": 0.3, "share_of_its_oxygens_on_Hf": 0.6}}, "Si_O_Si_bridges": 43, "oxygens_on_one_Si": 10, "O_O_bonds": 0}, "HSE06_on_that_structure": {"vacuum_step_hafnia_less_silica_eV": -0.664, "slab_gap_eV": 5.001}, "structure_from_the_learned_potentials": {"cell_angstrom": [10.5, 10.5, 29.0], "elements": "O Si Si O O Si Si O O Si O O Si O O O O O Si O O O O O O O O O Si O O Si O O O Si Si O O O Si O O O Si O O Si O O Si Si Si O Si O O O O Si O O Si Si Si O Si Si O O O O Hf Hf O Hf Hf O O O Hf Hf O O O O O O O O O O Hf O O O Hf Hf Hf O O O O O O Hf O Hf O O O O O O O O O Hf Hf Hf O O O Hf O O O Hf O O Hf Hf Hf O O Hf O O Hf O O Hf O Hf Lu O O O Dy Lu O O O O Dy O O Dy Lu O O Lu O Dy", "tags": "10001011111010010011000010101010111011110000100001011100011010100010011012111211221212221212222112122111222112121122222121111112121121222211112211111111111111111111", "positions_angstrom": [[10.109, 0.092, 9.849], [2.773, 7.508, 6.02], [5.548, 6.995, 6.824], [3.584, 1.217, 7.766], [2.259, 1.83, 10.043], [3.217, 6.475, 8.531], [10.484, 5.028, 10.498], [3.546, 5.776, 12.92], [3.661, 10.265, 10.204], [3.422, 9.812, 11.754], [8.445, 2.489, 9.084], [2.497, 7.604, 7.62], [1.681, 2.65, 11.327], [8.548, 8.969, 5.862], [0.393, 4.509, 6.599], [2.4, 8.465, 11.892], [6.854, 7.806, 7.336], [10.115, 5.268, 8.962], [3.593, 1.214, 9.396], [4.855, 9.446, 12.384], [9.142, 8.653, 8.433], [6.147, 5.694, 6.063], [2.276, 0.732, 5.633], [8.913, 0.657, 7.4], [1.136, 3.962, 10.563], [10.33, 0.14, 5.255], [0.502, 1.898, 12.125], [8.212, 4.478, 7.306], [2.393, 0.623, 14.321], [4.796, 1.503, 5.483], [9.145, 4.348, 11.143], [2.027, 4.667, 6.553], [2.916, 6.746, 10.072], [9.022, 9.989, 12.164], [4.905, 2.101, 9.744], [0.05, 9.358, 8.853], [5.374, 3.652, 9.589], [2.831, 3.231, 12.307], [9.454, 9.953, 14.678], [6.17, 10.433, 14.522], [6.69, 4.342, 6.764], [7.545, 0.778, 5.139], [4.416, 7.71, 5.868], [2.776, 3.269, 6.143], [8.795, 0.29, 10.786], [5.593, 3.934, 7.906], [2.401, 5.958, 5.585], [9.656, 5.201, 7.415], [9.346, 6.672, 6.804], [2.736, 0.447, 12.701], [8.824, 0.057, 5.868], [4.013, 4.388, 12.223], [1.673, 7.475, 10.773], [0.962, 8.432, 9.736], [1.202, 10.078, 5.96], [2.55, 5.073, 8.041], [4.798, 6.534, 8.185], [0.519, 6.403, 11.199], [4.377, 4.518, 10.552], [6.364, 1.635, 5.896], [6.764, 3.792, 10.418], [6.475, 1.238, 7.478], [8.217, 3.152, 10.56], [3.366, 1.736, 6.25], [7.773, 1.135, 8.462], [0.888, 9.844, 7.551], [5.597, 9.072, 13.803], [8.456, 7.984, 7.128], [6.737, 3.186, 5.651], [5.234, 3.732, 13.066], [7.537, 0.146, 9.739], [1.851, 8.677, 5.367], [4.699, 3.338, 19.767], [4.61, 2.188, 23.435], [6.808, 8.008, 13.55], [8.181, 3.496, 19.801], [1.202, 8.6, 19.652], [2.858, 1.04, 23.859], [2.883, 9.728, 20.282], [1.142, 9.77, 18.008], [2.856, 10.105, 22.332], [6.362, 10.104, 22.33], [3.548, 1.407, 15.123], [4.609, 3.441, 21.853], [8.346, 6.718, 15.403], [6.361, 8.731, 23.8], [9.86, 8.73, 23.811], [8.12, 8.693, 21.848], [2.24, 7.079, 16.167], [2.857, 6.292, 23.86], [8.192, 10.073, 18.126], [4.609, 0.716, 22.044], [9.857, 4.85, 22.336], [8.109, 5.969, 22.04], [6.36, 1.039, 23.858], [4.866, 9.557, 17.941], [0.973, 3.66, 19.603], [4.609, 7.438, 23.432], [3.072, 5.671, 17.337], [1.101, 8.692, 21.848], [8.111, 3.443, 21.851], [10.079, 7.505, 19.162], [7.92, 7.256, 17.957], [6.417, 4.652, 20.209], [1.108, 0.72, 22.043], [2.856, 4.852, 22.338], [4.608, 5.966, 22.045], [5.949, 0.735, 18.496], [4.275, 1.677, 18.83], [6.361, 3.48, 23.806], [1.006, 1.539, 14.671], [8.111, 0.719, 22.04], [6.28, 9.968, 20.14], [6.635, 1.667, 16.745], [1.108, 3.441, 21.856], [2.855, 8.732, 23.8], [6.359, 6.291, 23.859], [8.111, 2.186, 23.434], [6.359, 4.853, 22.335], [8.2, 3.205, 16.197], [4.61, 8.691, 21.848], [2.949, 7.535, 18.833], [10.026, 4.093, 15.94], [9.7, 1.062, 13.447], [6.663, 2.206, 19.65], [2.148, 9.618, 14.843], [9.844, 4.714, 20.226], [8.111, 7.438, 23.431], [9.951, 9.896, 20.133], [9.855, 3.478, 23.81], [10.168, 0.659, 18.441], [4.581, 8.627, 19.737], [1.106, 7.44, 23.433], [2.826, 4.194, 20.224], [9.856, 6.287, 23.86], [9.859, 10.1, 22.334], [9.859, 1.035, 23.861], [1.107, 5.967, 22.044], [8.163, 8.499, 19.489], [6.205, 7.443, 19.777], [4.556, 4.573, 18.275], [1.188, 3.023, 16.208], [2.859, 3.481, 23.811], [1.108, 2.186, 23.438], [6.317, 5.895, 18.339], [4.532, 8.251, 14.736], [9.769, 2.212, 19.67], [1.209, 2.227, 18.054], [5.51, 2.265, 14.617], [2.403, 7.294, 13.995], [1.157, 4.996, 18.088], [8.118, 4.41, 17.933], [8.473, 1.803, 11.506], [8.228, 1.952, 14.472], [9.653, 6.182, 17.214], [0.409, 7.211, 13.786], [4.963, 6.512, 16.761], [6.17, 6.292, 14.93], [9.089, 8.019, 13.83], [6.624, 4.132, 15.454], [2.697, 4.212, 16.007], [7.899, 0.064, 15.947], [9.368, 1.531, 16.818], [3.11, 8.989, 16.692]]}, "structure_after_r2SCAN": {"cell_angstrom": [10.5, 10.5, 29.0], "elements": "O Si Si O O Si Si O O Si O O Si O O O O O Si O O O O O O O O O Si O O Si O O O Si Si O O O Si O O O Si O O Si O O Si Si Si O Si O O O O Si O O Si Si Si O Si Si O O O O Hf Hf O Hf Hf O O O Hf Hf O O O O O O O O O O Hf O O O Hf Hf Hf O O O O O O Hf O Hf O O O O O O O O O Hf Hf Hf O O O Hf O O O Hf O O Hf Hf Hf O O Hf O O Hf O O Hf O Hf Lu O O O Dy Lu O O O O Dy O O Dy Lu O O Lu O Dy", "tags": "10001011111010010011000010101010111011110000100001011100011010100010011012111211221212221212222112122111222112121122222121111112121121222211112211111111111111111111", "positions_angstrom": [[10.157, 0.146, 9.766], [2.773, 7.508, 6.02], [5.548, 6.995, 6.824], [3.584, 1.217, 7.766], [2.397, 1.852, 10.03], [3.217, 6.475, 8.531], [10.504, 5.0, 10.5], [3.851, 5.673, 12.867], [3.732, 10.173, 10.092], [3.631, 9.65, 11.635], [8.436, 2.512, 9.029], [2.497, 7.604, 7.62], [1.767, 2.608, 11.317], [8.548, 8.969, 5.862], [0.393, 4.509, 6.599], [2.445, 8.419, 11.848], [6.854, 7.806, 7.336], [10.115, 5.268, 8.962], [3.684, 1.166, 9.38], [5.068, 9.114, 12.098], [9.142, 8.653, 8.433], [6.147, 5.694, 6.063], [2.276, 0.732, 5.633], [8.913, 0.657, 7.4], [1.168, 3.951, 10.616], [10.33, 0.14, 5.255], [0.646, 1.729, 12.039], [8.212, 4.478, 7.306], [2.742, 0.311, 14.248], [4.796, 1.503, 5.483], [9.158, 4.346, 11.13], [2.027, 4.667, 6.553], [2.881, 6.68, 10.07], [9.166, 9.883, 12.005], [5.031, 2.013, 9.724], [0.05, 9.358, 8.853], [5.422, 3.59, 9.565], [2.897, 3.175, 12.337], [9.752, 9.41, 14.448], [6.471, 10.09, 14.221], [6.69, 4.342, 6.764], [7.545, 0.778, 5.139], [4.416, 7.71, 5.868], [2.776, 3.269, 6.143], [8.854, 0.306, 10.741], [5.593, 3.934, 7.906], [2.401, 5.958, 5.585], [9.656, 5.201, 7.415], [9.346, 6.672, 6.804], [3.126, 0.322, 12.634], [8.824, 0.057, 5.868], [4.154, 4.233, 12.203], [1.672, 7.461, 10.757], [0.931, 8.391, 9.732], [1.202, 10.078, 5.96], [2.55, 5.073, 8.041], [4.798, 6.534, 8.185], [0.502, 6.404, 11.275], [4.394, 4.397, 10.53], [6.364, 1.635, 5.896], [6.801, 3.814, 10.392], [6.475, 1.238, 7.478], [8.242, 3.135, 10.529], [3.366, 1.736, 6.25], [7.773, 1.135, 8.462], [0.888, 9.844, 7.551], [5.852, 8.743, 13.527], [8.456, 7.984, 7.128], [6.737, 3.186, 5.651], [5.408, 3.596, 13.024], [7.57, 0.132, 9.721], [1.851, 8.677, 5.367], [5.389, 3.077, 19.386], [5.298, 1.78, 23.034], [7.01, 7.637, 13.227], [8.833, 3.136, 19.398], [1.867, 8.227, 19.285], [3.547, 0.631, 23.458], [3.594, 9.305, 19.871], [1.776, 9.412, 17.643], [3.545, 9.697, 21.93], [7.05, 9.696, 21.929], [3.894, 0.985, 15.145], [5.298, 3.032, 21.452], [8.531, 6.056, 14.805], [7.05, 8.323, 23.399], [10.548, 8.322, 23.41], [8.809, 8.284, 21.447], [2.687, 6.762, 15.997], [3.546, 5.884, 23.459], [8.852, 9.632, 17.786], [5.298, 0.308, 21.643], [10.545, 4.442, 21.935], [8.797, 5.56, 21.639], [7.049, 0.631, 23.457], [5.502, 9.176, 17.556], [1.625, 3.212, 19.22], [5.297, 7.03, 23.03], [3.763, 5.312, 17.004], [1.79, 8.284, 21.447], [8.8, 3.034, 21.45], [10.82, 7.067, 18.771], [8.773, 6.899, 17.316], [7.126, 4.335, 19.791], [1.797, 0.311, 21.641], [3.544, 4.443, 21.937], [5.296, 5.558, 21.644], [6.415, 0.407, 18.236], [4.798, 1.397, 18.565], [7.049, 3.072, 23.405], [1.394, 1.228, 14.54], [8.8, 0.311, 21.638], [6.828, 9.612, 19.79], [7.012, 1.258, 16.44], [1.796, 3.033, 21.454], [3.543, 8.323, 23.398], [7.048, 5.882, 23.457], [8.8, 1.778, 23.032], [7.048, 4.444, 21.934], [8.77, 2.86, 15.821], [5.299, 8.283, 21.447], [3.647, 7.125, 18.454], [10.591, 3.728, 15.45], [10.128, 0.627, 13.409], [7.289, 1.868, 19.266], [2.414, 9.294, 14.646], [10.547, 4.297, 19.817], [8.799, 7.03, 23.03], [10.645, 9.485, 19.735], [10.543, 3.07, 23.408], [10.744, 0.274, 18.049], [5.31, 8.18, 19.353], [1.794, 7.031, 23.031], [3.475, 3.899, 19.789], [10.544, 5.878, 23.459], [10.548, 9.692, 21.932], [10.547, 0.627, 23.46], [1.795, 5.559, 21.643], [8.962, 7.983, 18.981], [6.998, 7.063, 19.167], [5.273, 4.279, 17.872], [1.859, 2.851, 15.967], [3.547, 3.073, 23.41], [1.797, 1.777, 23.036], [7.097, 5.529, 17.665], [4.725, 8.042, 14.464], [10.405, 1.792, 19.314], [1.802, 1.777, 17.665], [5.851, 1.903, 14.545], [2.646, 7.129, 13.918], [1.794, 4.386, 17.509], [8.725, 3.967, 17.527], [8.521, 1.796, 11.421], [8.6, 1.495, 14.211], [10.483, 5.937, 16.261], [0.589, 6.788, 14.287], [5.516, 6.119, 16.223], [6.354, 5.628, 14.31], [9.262, 7.504, 13.504], [7.057, 3.665, 15.183], [3.456, 3.898, 15.568], [8.238, -0.371, 15.723], [9.752, 1.171, 16.522], [3.654, 8.715, 16.453]]}, "notes_on_the_results": {"known_limit": "Where our DFT code holds a lanthanide's 4f shell in the core, it uses pslibrary's PAW files with an added f projector. That projector was set by agreement with VASP, so a repeat in VASP isn't wholly independent. "}, "run_times": ["melt and quench of 2 cells with the learned potential PET-MAD, 64 runs (164 atoms): 3,044 to 5,144 s each on 4 vCPUs (AMD EPYC).", "r²SCAN relaxation in our DFT code, 128 runs (164 atoms): 127 to 1,263 s each on 16 vCPUs (AMD EPYC, Intel Xeon).", "HSE06 single point in our DFT code, 4 runs (164 atoms): 567 to 900 s each on 16 vCPUs (AMD EPYC)."]}